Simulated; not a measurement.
{"formula": "AgCuAl2Se4", "space_group": "I-42m", "property": "Seebeck coefficient against doping and temperature", "of": {"carriers": "holes"}, "method": {"name": "Boltzmann equation at a constant relaxation time, on r²SCAN's bands with spin–orbit coupling", "program": "The DFT code and BoltzTraP2 26.3.1"}, "notes": ["BoltzTraP2 interpolated the bands from 124 k-points that symmetry leaves distinct, and misses further points near the edges by about 1 meV.", "Each mass is that of one parabolic band with as many holes and the same conductivity or Seebeck coefficient.", "The values without an axis are for grains of all orientations side by side.", "While one sign of carrier conducts, the coefficient depends on how the relaxation time changes with energy, and not on its length. The second set of values has scattering in proportion to the density of states, which in doped crystals missed measurements by more, nearly always falling short, and sometimes had the wrong sign.", "Doping only moves the Fermi level in the static crystal's bands, which is crude at 10²¹ per cm³. Phonon drag and polarons are left out, and whether the crystal can be so doped or so heated isn't calculated.", "The remaining notes are on the crystal's structure and ground state.", "r²SCAN puts Cu's and Ag's filled d levels too high, so such a compound's gap is typically 0.6 to 1.1 eV too narrow, and can close."], "caution": "Some of these results are doubtful; see the notes after them.", "values": {"net_doping_per_cm3": [1e+18, 1e+19, 1e+20, 1e+21], "seebeck_coefficient_microvolt_per_K": {"300 K": [551, 358, 187, 73], "600 K": [682, 484, 293, 137], "900 K": [690, 553, 358, 179]}, "seebeck_coefficient_with_scattering_by_density_of_states_microvolt_per_K": {"300 K": [410, 224, 101, 5], "600 K": [562, 366, 185, 43], "900 K": [-252, 423, 253, 87]}, "seebeck_coefficient_by_axis_microvolt_per_K": {"a": {"300 K": [551, 360, 194, 80], "600 K": [692, 494, 304, 147], "900 K": [697, 564, 368, 188]}, "c": {"300 K": [550, 354, 177, 57], "600 K": [660, 463, 270, 111], "900 K": [671, 527, 332, 153]}}, "conductivity_over_relaxation_time_1e18_per_ohm_m_s": {"300 K": [0.027, 0.26, 2.5, 20], "600 K": [0.021, 0.21, 2.1, 17], "900 K": [0.017, 0.17, 1.6, 14]}, "conductivity_over_relaxation_time_by_axis_1e18_per_ohm_m_s": {"a": {"300 K": [0.025, 0.25, 2.4, 21], "600 K": [0.021, 0.21, 2.1, 18], "900 K": [0.018, 0.17, 1.7, 15]}, "c": {"300 K": [0.029, 0.29, 2.7, 18], "600 K": [0.021, 0.21, 2.0, 14], "900 K": [0.015, 0.15, 1.4, 11]}}, "undoped_seebeck_coefficient_microvolt_per_K": {"600 K": -678, "900 K": -470}, "undoped_seebeck_coefficient_with_scattering_by_density_of_states_microvolt_per_K": {"600 K": -884, "900 K": -575}, "undoped_seebeck_coefficient_by_axis_microvolt_per_K": {"a": {"600 K": -701, "900 K": -475}, "c": {"600 K": -616, "900 K": -457}}, "undoped_conductivity_over_relaxation_time_1e18_per_ohm_m_s": {"600 K": 0.00017, "900 K": 0.011}, "undoped_conductivity_over_relaxation_time_by_axis_1e18_per_ohm_m_s": {"a": {"600 K": 0.00018, "900 K": 0.012}, "c": {"600 K": 0.00014, "900 K": 0.0086}}, "undoped_carriers_of_each_sign_per_cm3": {"600 K": 960000000000000.0, "900 K": 6.8e+16}, "fermi_level_below_the_valence_band_top_eV": {"300 K": [-0.08, -0.02, 0.05, 0.18], "600 K": [-0.25, -0.13, -0.01, 0.15], "900 K": [-0.46, -0.28, -0.1, 0.1]}, "conductivity_mass_in_electron_masses": {"300 K": [1.1, 1.1, 1.1, 1.4], "600 K": [1.3, 1.3, 1.4, 1.7], "900 K": [1.7, 1.7, 1.7, 2.0]}, "seebeck_mass_in_electron_masses": {"300 K": [1.6, 1.6, 1.9, 2.5], "600 K": [2.1, 2.2, 2.2, 2.7], "900 K": [2.5, 2.5, 2.5, 2.7]}, "highest_power_factor_over_relaxation_time_1e10_W_per_m_K2_s": {"300 K": 11, "600 K": 32, "900 K": 44}, "doping_at_that_power_factor_per_cm3": {"300 K": 1e+21, "600 K": 1e+21, "900 K": 1e+21}, "seebeck_coefficient_at_that_power_factor_microvolt_per_K": {"300 K": 73, "600 K": 137, "900 K": 179}, "with_a_coefficient_of_at_least_100_microvolt_per_K": {"highest_power_factor_over_relaxation_time_1e10_W_per_m_K2_s": {"300 K": 10}, "doping_at_that_power_factor_per_cm3": {"300 K": 3e+20}, "seebeck_coefficient_at_that_power_factor_microvolt_per_K": {"300 K": 117}}, "gap_of_these_bands_eV": 1.06}, "structure": {"cell": {"a": 5.595, "c": 11.775}, "sites": [["Ag", "2a", 0, 0, 0], ["Cu", "2b", 0, 0, 0.5], ["Al", "4d", 0, 0.5, 0.25], ["Se", "8i", 0.2346, 0.2346, 0.368]], "relaxed_in": "r²SCAN", "starting_structure": "a calculated one from the Alexandria database"}, "ground_state": {"method": "r²SCAN", "program": "dft", "energy_above_hull_meV_per_atom": 34, "magnetic_order": "none"}, "notes_on_the_results": {"notes": ["The undoped crystal's own electrons and holes change the coefficient by 10 μV/K or more up to 10¹⁸ per cm³ at 900 K, and the second set's often at heavier doping and lower temperature too. Those values hang on the gap, and on giving electrons and holes the same relaxation time. r²SCAN usually makes a gap too narrow. HSE06 gives these bands a gap of 1.68 eV.", "The bands have a gap of 1.06 eV, against a gap of 1.09 eV without spin–orbit coupling.", "Within 0.3 eV of their top, the valence bands have maxima at Γ (one valley), at Γ (one valley, 0.06 eV lower) and at the zone-boundary point k = (0.5, 0.5, 0) (2 valleys, 0.23 eV lower). Here k is in the reciprocal axes of the conventional cell. Valleys with a barrier of under 15 meV between them count as one.", "The undoped values hang on the gap, and the coefficient above all on the assumption that electrons and holes have the same relaxation time. At 600 and 900 K they hold only for a perfect crystal, since a real one's defects can outnumber so few carriers. At 600 K the coefficient can be tens of μV/K off, since the sums count no state over 18 kT from the Fermi level. At 300 K the gap is too wide for the sums to give them.", "The highest power factor is sought among the dopings of 10¹⁷ to 10²¹ per cm³ that give the coefficient the carriers' own sign, and leave the Fermi level within 0.5 eV of the gap. At 300, 600 and 900 K it is still rising at one of those limits. At 300 K its coefficient is under 100 μV/K in size, so the carriers' own conduction of heat would leave a poor thermoelectric."], "on_the_method": {"known_error": "In our only tests with gaps over 1 eV in r²SCAN, on three oxides and TiCoSb, whose gaps reach 2.2 eV, it fell short of all 14 measured coefficients, typically by a third."}}, "run_times": {"this_property": ["r²SCAN+SOC single point with band energies, 4 runs (8 atoms, 75 k-points): from 10 s (bands at 15 k-points) to 27 s (bands at 77 k-points) on 16 vCPUs (AMD EPYC), summing to 66 s.", "BoltzTraP2, band interpolation and Boltzmann transport (8 atoms, 14 bands, 124 irreducible k-points): 11 s on 4 vCPUs (AMD EPYC).", "BoltzTraP2, band interpolation and search for valleys (8 atoms, 14 bands, 124 irreducible k-points): 8 s on 4 vCPUs (AMD EPYC).", "Together these used 19 vCPU-minutes."]}}